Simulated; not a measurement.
{"formula": "SnGe2Se6", "space_group": "C2/c", "property": "electric field gradients and quadrupole couplings", "method": {"name": "r²SCAN+rVV10", "program": "dft", "known_error": "In our tests on 74 crystals, 83 quadrupole couplings of various elements lay typically 10% from the measured ones, and within 25% four times in five, though small ones can be far off."}, "notes": ["The gradients are for atoms at rest. Vzz is the tensor's principal value of largest size. A coupling is the size of eQVzz/h, for the isotope's tabulated quadrupole moment Q (Stone, IAEA, INDC(NDS)-0833, 2021). A site's number counts its element's sites in the structure's order.", "Spin–orbit coupling is left out, which can move the gradients at and beside Sn. In our tests it moved some heavy elements' by next to nothing, and Bi's in Bi₂Se₃ by over half.", "The remaining notes are on the crystal's structure and ground state.", "The gap in r²SCAN+rVV10 is typically 20 to 30% too narrow, by our tests."], "caution": "Some of these results are doubtful; see the notes after them.", "structure": {"cell": {"a": 13.414, "b": 13.425, "c": 6.184, "beta": 114.93}, "sites": [["Sn", "4e", 0, 0.1939, 0.25], ["Ge", "8f", 0.2062, 0.4188, 0.327], ["Se", "8f", 0.1072, 0.0795, 0.608], ["Se", "8f", 0.1263, 0.2763, 0.0908], ["Se", "8f", 0.1415, 0.4266, 0.6256]], "relaxed_in": "r²SCAN+rVV10", "starting_structure": "a calculated one from the Alexandria database"}, "values": {"sites": {"Sn": {"Vzz_1e21_V_per_m2": -4.17, "asymmetry": 0.57}, "Ge": {"Vzz_1e21_V_per_m2": -2.69, "asymmetry": 0.91, "Vzz_axis": "at 25° to its shortest bond (to Se)", "isotope": "73Ge", "quadrupole_coupling_size_MHz": 12.8, "highest_NQR_line_MHz": 1.98}, "Se1": {"Vzz_1e21_V_per_m2": -39.8, "asymmetry": 0.47}, "Se2": {"Vzz_1e21_V_per_m2": -43.2, "asymmetry": 0.45}, "Se3": {"Vzz_1e21_V_per_m2": -42.5, "asymmetry": 0.47}}}, "ground_state": {"method": "r²SCAN+rVV10", "program": "dft", "energy_above_hull_meV_per_atom": 59, "magnetic_order": "none"}, "notes_on_the_results": {"notes": ["By Löwdin's projections, Ge's p orbital along the axis of Vzz holds 0.76 electrons, and the two across it 0.75 each on average. These counts move charge from anions to cations, so they compare only between sites with like neighbours, and to about 0.03 electron. In our tests an imbalance of under 0.2 electron followed the gradient poorly.", "Where the asymmetry is near 1, Vzz's sign and axis say little."]}, "run_times": {"this_property": ["r²SCAN+rVV10 single point with electric field gradients (18 atoms, 81 k-points): 17 s on 16 vCPUs (AMD EPYC).", "r²SCAN+rVV10 single point (18 atoms, 81 k-points): 27 s on 16 vCPUs (AMD EPYC).", "Together these used 12 vCPU-minutes."]}}